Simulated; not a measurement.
{"formula": "CeFe2Cl8", "space_group": "C2/m", "property": "magnetic ground state among collinear orders", "method": {"name": "r²SCAN+U+rVV10 (U = 2.5 eV on Fe)", "program": "dft", "known_error": "On oxides and halides with a U in our tests, it told rightly whether a magnet has a net moment or is an antiferromagnet in 158 of 184, missed measured ordered moments by 0.3 μB on average, and gave an order to 10 of 11 that really have none."}, "notes": ["The moments are spins alone, and a site's is that within a sphere whose radius is about 0.4 of its atom's shortest bond.", "A label such as Cl1 counts that element's sites, in the structure's order.", "r²SCAN leaves the 4f electron of trivalent Ce at the Fermi level, which can make an insulator a metal. A partly filled 4f shell has several states in r²SCAN, and a calculation can end in one that is up to 0.1 eV per atom above the lowest.", "Beside the open 4f shell of trivalent Ce, Eu or Yb, the gap in r²SCAN+U+rVV10 usually opens at the 4f levels, and was 4 to 8 times too narrow in our tests on five oxides.", "The moment on Ce is the spin alone, without the orbital moment, which opposes the spin and is usually larger."], "caution": "Some of these results are doubtful; see the notes after them.", "values": {"magnetic_order": "antiferromagnetic", "kind_of_order_is_decided_in_this_method": true, "net_moment_μB_per_formula_unit": 0.0, "site_moments_μB": {"Ce": [0.41, -0.41], "Fe": [3.52, -3.52], "Cl1": [0.05, -0.05], "Cl2": [0.1, -0.1], "Cl3": [0.06, -0.06]}, "list_of_orders": [{"order": "the ground state's order (spins opposed in all of the Fe–Fe pairs at 4.37 Å, none at 5.07 Å and all of the Ce–Fe pairs at 3.45 Å)", "energy_meV_per_magnetic_atom": -2.7}, {"order": "spins opposed in none of the Fe–Fe pairs at 4.37 Å, all at 5.07 Å and all of the Ce–Fe pairs at 3.45 Å", "energy_meV_per_magnetic_atom": -2.5}, {"order": "spins opposed in half of the Fe–Fe pairs at 4.37 Å, all at 5.07 Å and all of the Ce–Fe pairs at 3.45 Å", "energy_meV_per_magnetic_atom": -1.5}, {"order": "parallel spins", "energy_meV_per_magnetic_atom": 0}]}, "structure": {"cell": {"a": 12.996, "b": 7.384, "c": 6.226, "beta": 93.14}, "sites": [["Ce", "2a", 0, 0, 0], ["Fe", "4i", 0.1881, 0, 0.6298], ["Cl", "4i", 0.1747, 0, 0.2547], ["Cl", "4i", 0.3477, 0, 0.7545], ["Cl", "8j", 0.0874, 0.2398, 0.7448]], "relaxed_in": "r²SCAN+U+rVV10 (U = 2.5 eV on Fe)", "starting_structure": "a calculated one from the Alexandria database"}, "ground_state": {"method": "r²SCAN+U+rVV10", "program": "dft", "energy_above_hull_meV_per_atom": 140}, "notes_on_the_results": {"notes": ["By their coarse meshes of k-points, the list's energies can be several meV off.", "Spins are opposed in all of the Fe–Fe pairs at 4.37 Å and in none at 5.07 Å. The spins form alternating (010) layers, 3.7 Å apart.", "This is the lowest state found from 23 collinear starts. The list's distances and energies, per Fe, are from rougher runs with fewer k-points, on the structure relaxed from parallel spins. With the full k-points, and relaxed only where that promised a gain, this state lies 2.6 meV per Fe below parallel spins. Relaxing this order promised next to no gain, so its structure is the one to which the parallel start relaxed. The list leaves out further states, from −1.4 up.", "The electrons with a U may settle in several states, and this is the lowest that a search found in this cell."]}}